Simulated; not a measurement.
{"title": "Selective deposition: binding and first reactions of acetone on methylated amorphous SiO₂ (a model of SiOCH), with 2.8 Si–CH₃ and 1.4 OH per nm²", "notation": "A star marks what is bound to the surface. ·H marks a molecule or ligand that has taken up a hydrogen.", "series": [{"series": "Selective deposition: acetone on each surface", "what_changes": "the surface"}, {"series": "Selective deposition: each inhibitor on methylated amorphous SiO₂ (a model of SiOCH), with 2.8 Si–CH₃ and 1.4 OH per nm²", "what_changes": "the inhibitor"}], "method": {"slab": "The slab was cut from a glass that the learned potential PET-MAD-S 1.6 quenched from the melt, and that r²SCAN+rVV10 relaxed to zero stress. Its lower part is held, and the cut bonds there are capped with H or OH. That potential chose which silanols to condense, and CH₃ then took the place of four of the six OH that were left. One OH lies in the open, and the other is sheltered, on a Si that also bears a CH₃. r²SCAN+rVV10 relaxed that, and found none of a learned potential's annealed forms lower. For this record DFT relaxed all but the 34 held atoms of the slab's 109 (Si₂₉C₄H₂₀O₅₆), in a periodic cell of 12.05 by 12.04 Å at 91° (1.45 nm²) that is 30 Å high.", "dft": "Plane-wave PAW DFT, with a cutoff of 540 eV (around which the plane waves fade out), the Γ point alone, Gaussian smearing of 0.01 eV and a dipole correction. Each gas is one molecule in a box, at the same cutoff. Structures were converged on r²SCAN+rVV10's own forces, to 0.03 eV/Å unless a doubt says otherwise, by our optimiser, in which a learned potential only chooses the next point. Each energy is then a single point with a search for lower electronic states, magnetic ones included. The values in HSE06-D3(BJ), optB88-vdW, rev-vdW-DF2 and ωB97M-V are such single points on r²SCAN+rVV10's structures, and not those methods' own minima or saddles.", "search_for_poses": "Poses of the whole molecule were proposed by the learned potential PET-MAD-S 1.6.0 and another learned potential, from 240 starts and by brief heating. DFT relaxed 7 of the lowest. The bound state is the lowest that stayed whole, of those and of the reactions' own starts, and a lower one may exist.", "search_for_reactions": "The sorts of reaction were chosen by rule, from the molecule's groups and the face's sites. Each was searched with the potential PET-MAD (PET-MAD-S 1.6, learned from r²SCAN without spin), with D3(BJ) added, from many docked starts at a few sites of each kind and from the lowest poses, by climbing from half-made bonds and by driving them. A second search with a learned potential proposed further paths. DFT followed the likeliest paths of the likeliest sorts, going by their tops and by how firmly their products are held. A product is its own path's, and a lower one may lie at another site. A saddle has a negative curvature in DFT, and was followed down on both sides. No barrier was searched for between the gas, the bound state and a path's own start. A lower path, or another reaction altogether, may exist.", "warnings": "The optimiser's points go through the program's interface for dynamics, which can warn of a trajectory's energy whenever the search jumps to an unrelated structure. A real change of electronic state at a given structure shows against its single point, and is then listed as a doubt.", "states": "All of these are r²SCAN+rVV10's, unless a key names another method. An atom's number is its place in the cell, and a bonded neighbour is any atom within about 1.3 times the sum of the covalent radii, which at a saddle can be a mere contact. Energies count from the surface before the step, with any arriving gas far away. An imaginary wavenumber is from DFT's curvature along a direction that the optimiser's model gave, so its size is a lower limit. A slab's gap and edges are those of the whole thin slab at its k-points, surface states and underside included, so they aren't the material's own. Where a molecule has no bound empty level, its LUMO is a state of its box. The dipole is the whole cell's, and is positive where its positive end is on top. Lists of vibrations hold the other atoms still, and so can give a smaller imaginary one. Positions are those of the molecule and the atoms that hold it, with the vacuum along +z."}, "known_errors": ["This method's transition states missed our check against measurements: r²SCAN+rVV10 put 18 of 19, mostly of small molecules on silicon and metals, lower against the gas than experiments do, and was off by 0.38 eV on average (76% of their mean size, or 3.7 decades in a rate at 250 °C), and rev-vdW-DF2 by 0.30 eV (59%). A second check judged r²SCAN+rVV10's mean errors by pass marks that we fixed beforehand. Its measurements are mostly of small molecules, and its desorptions mostly of weakly bound ones, near 200 K. The 55 free-energy barriers to desorption from metals were 22% off, mostly too high, which passes, but is no better than guessing one value for all (rev-vdW-DF2 was 30% off, mostly too low, and misses). Without Au and Ag r²SCAN+rVV10's error is 32%, which would miss. The 31 on bare oxides and graphite were 18% off, which passes (rev-vdW-DF2 was 29% off, and misses). The 20 prefactors of desorption were 1.5 decades off, mostly too high, which only just passes, but is no better than guessing one value for all. The 16 free-energy barriers to a first reaction on metals were 26% off, mostly too low, which misses (rev-vdW-DF2 was 26% off, mostly too low, and misses). The 14 free-energy barriers to a layer's decomposition on metals were 51% off, mostly too high, which misses, and is no better than guessing one value for all (rev-vdW-DF2 was 50% off, and misses). The worst was four times too high, in a perfect layer that left its fragments no free site, and 3 more layers gave no value. The 10 chances that a precursor reacts at a collision were 4.2 decades off, too high in 8, which misses, and is no better than guessing one value for all (rev-vdW-DF2 was 4.0 decades off, too high in 8, and misses). About half of those references are our estimates from the dose that saturates a face, whereas the calculation is for its best site. The 12 chances that H₂ or CH₄ reacts at a collision with a metal were 1.6 decades off, too high in 12, which passes (rev-vdW-DF2 was 1.0 decades off, too high in 10, and passes). The 43 full layers' densities were 27% off, which misses. On metals the outcome was right for 42 of 43 molecules that react on heating, and 18 of 27 that leave whole, which misses. Another 5 of its slowest cases hadn't ended. No rate was checked for a precursor of Mo, Ru or Hf, on a native oxide, or for any precursor on a layer.", "In r²SCAN+rVV10, 39 bound states moved by 0.02 eV on average (1% of the binding), and by 0.2 eV at most. The tops of 34 fastest reactions moved by 0.11 eV (11% of the barrier): four were lower by 0.1 to 0.5 eV, and three were higher, the worst by 0.8 and 1.2 eV. Once a slower reaction's top fell by 0.5 eV, which made it the fastest. Both searches share their potentials and their rules for sites, so they can miss the same path.", "Outside the rates, energies are electronic ones, extrapolated to no smearing, with no zero-point, thermal or entropy terms and no spin–orbit coupling. They hold for this slab and coverage, and the slab's size wasn't varied for this case.", "The face is one ideal slab, without steps, defects or impurities other than any that its description names, and it carries one such molecule in each cell.", "These are calculated steps on ideal slabs, and no forecast of whether or where a film grows, even where the methods agree. A rule that we built on such steps called 22 of 50 published cases of selective deposition rightly (44%), where always saying “no selectivity” gets 25.", "The SiOCH slab may not be in its lowest form. "], "doubts": ["This is one patch of 1.5 nm² of one glass, whose sites differ from each other and from other patches'. It has strained small rings, and hollows about 5 Å deep. Its methyls are all on top, where a real low-k film also has them inside, and often pores."], "binding": {"value": {"quantity": "adsorption energy, which is negative where it binds. With its sign turned it's the barrier to desorption, if none lies in the way of adsorption", "eV": {"r²SCAN+rVV10": -0.83, "HSE06-D3(BJ)": -0.86, "optB88-vdW": -0.98, "rev-vdW-DF2": -0.79, "ωB97M-V": -0.84}, "agreement": "The slab's 5 methods with dispersion agree on the sign, and span 0.19 eV, or 23% of r²SCAN+rVV10's value."}, "relaxed_poses_above_the_lowest_in_r²SCAN+rVV10_eV": "0.00 (it reacted), 0.06 (it reacted), 0.77, 0.77, 0.81, 0.86, 1.15. These are the relaxations' own energies, before any search for a lower magnetic state.", "held_by": "1 hydrogen bond between its O and the face's H", "shortest_distances_Å": {"its O to the face's H": 1.7}, "states": {"the surface alone": {"bonded_neighbours_Å": {"O106": "H107 0.96, Si71 1.62", "H107": "O106 0.96"}, "bader_charges_e": {"O106": -1.43, "H107": 0.61}, "gap_eV": {"r²SCAN+rVV10": 6.29, "HSE06-D3(BJ)": 7.33}, "band_edges_from_the_vacuum_eV": {"r²SCAN+rVV10": {"highest_filled": -7.73, "lowest_empty": -1.43}, "HSE06-D3(BJ)": {"highest_filled": -8.57, "lowest_empty": -1.24}}, "dipole_e_Å": -0.13}, "the free molecule": {"bonded_neighbours_Å": {"O113": "C111 1.21"}, "bader_charges_e": {"O113": -1.19}, "homo_lumo_gap_eV": {"r²SCAN+rVV10": 4.62, "HSE06-D3(BJ)": 6.01}}, "the bound molecule": {"bonded_neighbours_Å": {"O106": "H107 0.98, Si71 1.60", "H107": "O106 0.98", "O113": "C111 1.22"}, "bader_charges_e": {"O106": -1.5, "H107": 0.65, "O113": -1.21, "sum over the atoms from the gas": 0.03}, "gap_eV": {"r²SCAN+rVV10": 4.79, "HSE06-D3(BJ)": 6.18}, "dipole_e_Å": -0.03}}, "vibrations": {"method": "r²SCAN+rVV10, harmonic, with imaginary wavenumbers written as negative", "moving_atoms": "C3H7O", "zero_point_energy_less_the_reactants_eV": 0.06, "wavenumbers_per_cm": [3221, 3158, 3140, 3094, 3086, 3026, 3019, 1729, 1474, 1460, 1445, 1443, 1381, 1368, 1257, 1110, 1084, 1062, 902, 873, 811, 739, 553, 488, 394, 151, 150, 120, 91, 70, 64, 49, 44]}, "positions_Å": "Si71 10.33 0.69 14.51; O106 11.20 0.88 15.85; H107 12.06 1.35 15.72; C110 14.96 1.09 16.61; C111 14.57 2.11 15.58; C112 15.66 2.97 15.03; O113 13.41 2.25 15.21; H114 15.21 1.61 17.54; H115 14.14 0.39 16.80; H116 15.85 0.55 16.29; H117 16.33 2.35 14.43; H118 16.27 3.38 15.84; H119 15.25 3.77 14.42"}, "reactions": [{"sort": "addition of the face's O–H across its C=O bond", "equation": "O–H* + acetone → O–(acetone·H)*", "reacting_bonds": {"where_the_path's_search_began": "at an OH bonded to one Si, with that group's own hydrogen", "bonds_to_form": ["H107–O113", "C111–O106"], "bonds_to_break": ["O106–H107"]}, "outcome": "One saddle was found on the path.", "values": [{"quantity": "barrier, from the bound molecule to the highest saddle", "eV": {"r²SCAN+rVV10": 1.82, "HSE06-D3(BJ)": 1.94, "optB88-vdW": 1.81, "rev-vdW-DF2": 1.75, "ωB97M-V": 1.96}, "agreement": "The slab's 5 methods with dispersion span 0.21 eV, or 12% of r²SCAN+rVV10's value."}, {"quantity": "energy of the highest saddle, from the reactants apart", "eV": {"r²SCAN+rVV10": 0.99, "HSE06-D3(BJ)": 1.08, "optB88-vdW": 0.83, "rev-vdW-DF2": 0.96, "ωB97M-V": 1.12}, "agreement": "The slab's 5 methods with dispersion agree on the sign, and span 0.29 eV, or 29% of r²SCAN+rVV10's value."}, {"quantity": "reaction energy with all the products on the surface, from the reactants apart", "eV": {"r²SCAN+rVV10": -0.48, "HSE06-D3(BJ)": -0.49, "optB88-vdW": -0.47, "rev-vdW-DF2": -0.36, "ωB97M-V": -0.5}, "agreement": "The slab's 5 methods with dispersion agree on the sign, and span 0.14 eV, or 29% of r²SCAN+rVV10's value."}], "states": [{"state": "the path's start", "is": "a minimum", "energy_eV": -0.83, "lengths_Å": {"H107–O113": 1.7, "C111–O106": 3.57, "O106–H107": 0.99}, "bonded_neighbours_Å": {"O106": "H107 0.99, Si71 1.60", "H107": "O106 0.99", "C111": "O113 1.22, C110 1.50, C112 1.50", "O113": "C111 1.22"}, "bader_charges_e": {"O106": -1.5, "H107": 0.65, "C111": 1.02, "O113": -1.21, "sum over the atoms from the gas": 0.04}, "gap_eV": {"r²SCAN+rVV10": 4.8, "HSE06-D3(BJ)": 6.18}, "dipole_e_Å": -0.03}, {"state": "the saddle", "is": "a saddle", "energy_eV": 0.99, "lengths_Å": {"H107–O113": 1.03, "C111–O106": 2.19, "O106–H107": 1.59}, "angles_deg": {"O106–H107–O113": 124, "H107–O106–C111": 53}, "imaginary_wavenumber_per_cm": 523, "bonded_neighbours_Å": {"O106": "Si71 1.57", "H107": "O113 1.03", "C111": "O113 1.30, C112 1.47, C110 1.48", "O113": "H107 1.03, C111 1.30"}, "bader_charges_e": {"O106": -1.5, "H107": 0.66, "C111": 0.86, "O113": -1.22, "sum over the atoms from the gas": 0.07}, "gap_eV": {"r²SCAN+rVV10": 3.67, "HSE06-D3(BJ)": 4.87}, "dipole_e_Å": 0.15}, {"state": "the path's end", "is": "a minimum", "energy_eV": -0.48, "lengths_Å": {"H107–O113": 0.96, "C111–O106": 1.44, "O106–H107": 2.45}, "bonded_neighbours_Å": {"O106": "C111 1.44, Si71 1.61", "H107": "O113 0.96", "C111": "O113 1.40, O106 1.44, C110 1.51, C112 1.52", "O113": "H107 0.96, C111 1.40"}, "bader_charges_e": {"O106": -1.43, "H107": 0.56, "C111": 1.05, "O113": -1.12, "sum over the atoms from the gas": 0.05}, "gap_eV": {"r²SCAN+rVV10": 5.81, "HSE06-D3(BJ)": 6.88}, "dipole_e_Å": -0.03}], "vibrations_at_its_top": {"method": "r²SCAN+rVV10, harmonic, with imaginary wavenumbers written as negative", "moving_atoms": "C3H7O2", "zero_point_energy_less_the_reactants_eV": 0.01, "wavenumbers_per_cm": [3176, 3154, 3112, 3090, 3028, 2982, 2802, 1503, 1483, 1458, 1441, 1403, 1393, 1353, 1333, 1183, 1051, 1021, 976, 900, 877, 785, 609, 486, 409, 363, 295, 266, 229, 163, 108, 87, 67, 55, 36, -527]}, "positions_Å": {"the saddle": "Si71 10.35 0.72 14.57; O106 11.19 0.88 15.90; H107 11.58 1.64 17.23; C110 14.11 2.02 15.69; C111 13.21 1.33 16.62; C112 13.41 -0.09 16.94; O113 12.49 2.09 17.39; H114 14.84 1.36 15.22; H115 13.50 2.51 14.92; H116 14.61 2.83 16.23; H117 13.53 -0.69 16.04; H118 12.62 -0.49 17.56; H119 14.37 -0.14 17.48", "the path's end": "Si71 10.27 0.71 14.53; O106 10.91 0.95 15.99; H107 11.53 1.32 18.32; C110 13.31 1.06 15.70; C111 12.17 0.69 16.62; C112 12.19 -0.77 17.05; O113 12.25 1.55 17.72; H114 13.28 0.44 14.81; H115 13.22 2.11 15.41; H116 14.27 0.90 16.19; H117 12.07 -1.43 16.20; H118 11.37 -0.96 17.74; H119 13.14 -1.00 17.54"}}, {"sort": "a reaction in which the face's Si–C bond parts", "equation": "acetone → C₃H₆O(CH₃)*, with what it took from the face in brackets", "reacting_bonds": {"where_the_path's_search_began": "as in a pose that reacted while it was relaxed", "bonds_to_form": ["O113–Si79", "C111–C90"], "bonds_to_break": ["Si79–C90"]}, "outcome": "One saddle was found on the path.", "values": [{"quantity": "barrier, from the bound molecule to the highest saddle", "eV": {"r²SCAN+rVV10": 2.99, "HSE06-D3(BJ)": 3.17, "optB88-vdW": 3.09, "rev-vdW-DF2": 2.94, "ωB97M-V": 3.19}, "agreement": "The slab's 5 methods with dispersion span 0.25 eV, or 8% of r²SCAN+rVV10's value."}, {"quantity": "energy of the highest saddle, from the reactants apart", "eV": {"r²SCAN+rVV10": 2.16, "HSE06-D3(BJ)": 2.31, "optB88-vdW": 2.11, "rev-vdW-DF2": 2.15, "ωB97M-V": 2.35}, "agreement": "The slab's 5 methods with dispersion agree on the sign, and span 0.24 eV, or 11% of r²SCAN+rVV10's value."}, {"quantity": "reaction energy with all the products on the surface, from the reactants apart", "eV": {"r²SCAN+rVV10": -1.54, "HSE06-D3(BJ)": -1.52, "optB88-vdW": -1.49, "rev-vdW-DF2": -1.38, "ωB97M-V": -1.57}, "agreement": "The slab's 5 methods with dispersion agree on the sign, and span 0.19 eV, or 12% of r²SCAN+rVV10's value."}], "notes": ["Where two minima follow each other on the path, the saddle between them wasn't located. They can differ in conformation or in bonding."], "states": [{"state": "the saddle", "is": "a saddle", "energy_eV": 2.16, "lengths_Å": {"O113–Si79": 1.82, "C111–C90": 2.08, "Si79–C90": 2.16}, "angles_deg": {"C90–Si79–O113": 72, "Si79–C90–C111": 81}, "imaginary_wavenumber_per_cm": 756, "bonded_neighbours_Å": {"Si79": "O70 1.65, O80 1.67, O68 1.72, O113 1.82, C90 2.16", "C90": "H93 1.08, H91 1.08, H92 1.09, Si79 2.16", "C111": "O113 1.32, C112 1.50, C110 1.51", "O113": "C111 1.32, Si79 1.82"}, "bader_charges_e": {"Si79": 3.22, "C90": -0.55, "C111": 0.76, "O113": -1.37, "sum over the atoms from the gas": -0.41}, "gap_eV": {"r²SCAN+rVV10": 4.47, "HSE06-D3(BJ)": 5.32}, "dipole_e_Å": 0.3}, {"state": "the path's end", "is": "a minimum", "energy_eV": -1.54, "lengths_Å": {"O113–Si79": 1.6, "C111–C90": 1.52, "Si79–C90": 3.47}, "bonded_neighbours_Å": {"Si79": "O113 1.60, O70 1.62, O80 1.65, O68 1.66", "C90": "H93 1.09, H91 1.09, H92 1.09, C111 1.52", "C111": "O113 1.44, C112 1.52, C90 1.52, C110 1.52", "O113": "C111 1.44, Si79 1.60"}, "bader_charges_e": {"Si79": 3.34, "C90": 0.03, "C111": 0.54, "O113": -1.45, "sum over the atoms from the gas": -0.84}, "gap_eV": {"r²SCAN+rVV10": 5.7, "HSE06-D3(BJ)": 6.72}, "dipole_e_Å": -0.09}]}], "rates": {"about": "Rates are by transition-state theory, from each named method's energies on r²SCAN+rVV10's structures, with a value for each temperature. The spread is the range of the methods' logarithms. rev-vdW-DF2 and optB88-vdW are close kin, so their agreement shows little. Gases are ideal, with their translation, rigid rotation, symmetry number and spin. Calculated vibrations are r²SCAN+rVV10's harmonic ones, of the whole molecule and of the surface's light atoms that it engages. A small imaginary one counts as real, and any under 50 cm⁻¹ is raised to that. Estimated vibrations come from a rule of ours, which turns a gas's rigid motions into soft vibrations and is fitted to calculated ones, so their prefactors are only typical ones. On 919 calculated states, most of them outside that fit, it misses the free energy's thermal part by 12% on average (about 13-fold in a rate at 280 °C), and by far more with bulky ligands, so it's shifted to match a like calculated state where there is one. Every site is taken to cover 0.2 nm², to match the calculated one, to ignore its neighbours and to trap each molecule that strikes it while it's empty. Desorption follows from that by detailed balance. “At once” marks a constant over kT/h, about 10¹³ s⁻¹, where this theory fails and no spread is given. A reaction's rate is how fast an unreacted site is converted for good, if that were its only reaction. A product can fall back until its by-product leaves, or until a further step uses it up, which is assumed to take a second. Only the time that a site spends unreacted is counted, so a rate can exceed that step's. The rate includes the wait for a molecule, so it can't exceed the collisions, and methods that all reach that limit may still differ on the barrier. Tunnelling, other conformers and a weakly bound molecule's free gliding are left out, so the spread isn't the whole error. These are single steps on an ideal face, and not rates of growth.", "celsius": [150, 250, 350, 450], "gas_pressure_Pa": 10, "log10_collisions_with_a_site_per_second": [4.5, 4.5, 4.4, 4.4], "the_whole_molecule": {"vibrations": "calculated", "entropy_of_adsorption_J_per_mol_K_at_250_C_and_1_bar": -164, "desorption": {"log10_prefactor_per_second_at_250_C": 16.8, "arrhenius_activation_energy_eV_at_250_C": {"r²SCAN+rVV10": 0.72, "rev-vdW-DF2": 0.68, "optB88-vdW": 0.87, "HSE06-D3(BJ)": 0.76, "ωB97M-V": 0.73}, "log10_rate_constant_per_second": {"r²SCAN+rVV10": [8.2, 9.9, 11.0, 11.7], "rev-vdW-DF2": [8.7, 10.2, 11.3, 12.0], "optB88-vdW": [6.5, 8.5, 9.8, 10.7], "HSE06-D3(BJ)": [7.8, 9.5, 10.7, 11.5], "ωB97M-V": [8.1, 9.8, 10.9, 11.7], "spread": [2.2, 1.7, 1.5, 1.3]}}, "log10_share_of_sites_taken_if_it_did_not_react": {"r²SCAN+rVV10": [-3.7, -5.4, -6.5, -7.3], "rev-vdW-DF2": [-4.1, -5.8, -6.9, -7.6], "optB88-vdW": [-1.9, -4.0, -5.3, -6.3], "HSE06-D3(BJ)": [-3.3, -5.1, -6.3, -7.1], "ωB97M-V": [-3.5, -5.3, -6.4, -7.3], "spread": [2.2, 1.8, 1.6, 1.3]}}, "reactions": [{"equation": "O–H* + acetone → O–(acetone·H)*", "note": "By r²SCAN+rVV10 at 250 °C its product mostly falls back, so its rate rests on the assumed further step, and would be higher if that is quicker.", "vibrations": "calculated", "over_its_transition_state_from_the_bound_molecule": {"log10_prefactor_per_second_at_250_C": 12.0, "arrhenius_activation_energy_eV_at_250_C": {"r²SCAN+rVV10": 1.78, "rev-vdW-DF2": 1.71, "optB88-vdW": 1.77, "HSE06-D3(BJ)": 1.9, "ωB97M-V": 1.92}, "log10_rate_constant_per_second": {"r²SCAN+rVV10": [-9.1, -5.1, -2.3, -0.3], "rev-vdW-DF2": [-8.3, -4.4, -1.8, 0.1], "optB88-vdW": [-9.0, -5.0, -2.2, -0.3], "HSE06-D3(BJ)": [-10.6, -6.3, -3.4, -1.2], "ωB97M-V": [-10.8, -6.4, -3.5, -1.3], "spread": [2.5, 2.0, 1.7, 1.4]}}, "log10_reverse_rate_constant_per_second": {"r²SCAN+rVV10": [-2.5, 0.6, 2.8, 4.3], "rev-vdW-DF2": [-0.8, 2.0, 3.9, 5.3], "optB88-vdW": [-0.5, 2.3, 4.1, 5.5], "HSE06-D3(BJ)": [-3.8, -0.4, 1.9, 3.6], "ωB97M-V": [-4.3, -0.9, 1.5, 3.2], "spread": [3.8, 3.2, 2.6, 2.3]}, "log10_rate_of_first_reaching_its_product_per_site_per_second": {"r²SCAN+rVV10": [-12.8, -10.4, -8.8, -7.7], "rev-vdW-DF2": [-12.4, -10.2, -8.6, -7.5], "optB88-vdW": [-10.9, -8.9, -7.6, -6.6], "HSE06-D3(BJ)": [-13.9, -11.4, -9.6, -8.3], "ωB97M-V": [-14.4, -11.7, -9.9, -8.6], "spread": [3.5, 2.8, 2.3, 2.0]}, "log10_rate_per_site_per_second_if_it_were_the_only_reaction": {"r²SCAN+rVV10": [-12.8, -11.2, -11.6, -12.0], "rev-vdW-DF2": [-12.5, -12.2, -12.5, -12.8], "optB88-vdW": [-11.0, -11.2, -11.7, -12.1], "HSE06-D3(BJ)": [-13.9, -11.5, -11.5, -11.9], "ωB97M-V": [-14.4, -11.8, -11.5, -11.8], "spread": [3.4, 1.0, 1.0, 1.0]}}, {"equation": "acetone → C₃H₆O(CH₃)*, with what it took from the face in brackets", "vibrations": "calculated and estimated", "over_its_transition_state_from_the_bound_molecule": {"log10_prefactor_per_second_at_250_C": 12.0, "log10_rate_constant_per_second": {"r²SCAN+rVV10": [-23.1, -16.4, -11.8, -8.5], "rev-vdW-DF2": [-22.4, -15.8, -11.4, -8.1], "optB88-vdW": [-24.2, -17.3, -12.6, -9.2], "HSE06-D3(BJ)": [-25.2, -18.1, -13.3, -9.8], "ωB97M-V": [-25.5, -18.3, -13.4, -9.9], "spread": [3.1, 2.5, 2.0, 1.8]}}, "log10_rate_per_site_per_second_if_it_were_the_only_reaction": {"r²SCAN+rVV10": [-26.7, -21.7, -18.3, -15.8], "rev-vdW-DF2": [-26.6, -21.6, -18.2, -15.7], "optB88-vdW": [-26.2, -21.3, -17.9, -15.5], "HSE06-D3(BJ)": [-28.5, -23.2, -19.5, -16.9], "ωB97M-V": [-29.0, -23.6, -19.9, -17.2], "spread": [2.8, 2.3, 2.0, 1.7]}}]}, "run_times": ["placing of the adsorbate's starts, by geometry alone: 4 s on 4 vCPUs (Intel Xeon).", "relaxations with a learned potential, and not DFT, 2 runs (119 atoms): 2 to 38 s each on one shared H100.", "anneals by molecular dynamics, and relaxations with a learned potential, and not DFT, 3 runs (119 atoms): 12 to 57 s each on one shared H100.", "search for poses with the learned potential PET-MAD-S 1.6.0 and D3 (119 atoms): 1,416 s on 16 vCPUs (AMD EPYC).", "r²SCAN+rVV10 relaxation, with the learned potential PET-MAD choosing the steps, 12 runs (109 to 119 atoms): 37 to 247 s each on 16 vCPUs (AMD EPYC, Intel Xeon).", "r²SCAN+rVV10 single point, with a search for lower electronic states, 13 runs (109 to 119 atoms): 43 to 177 s each on 16 vCPUs (AMD EPYC, Intel Xeon).", "r²SCAN+rVV10 relaxation of a molecule in the DFT code, with the learned potential PET-MAD choosing the steps (10 atoms): 32 s on 8 vCPUs (AMD EPYC).", "r²SCAN+rVV10 single point of a molecule in the DFT code, with a search for lower electronic states (10 atoms): 22 s on 8 vCPUs (AMD EPYC).", "search for the step's paths with the learned potential PET-MAD and D3(BJ) (119 atoms): 2,120 s on 16 vCPUs (AMD EPYC).", "first guesses at the step's saddles with the learned potential PET-MAD and D3(BJ) (119 atoms): 727 s on 16 vCPUs (AMD EPYC).", "searches for saddles and their ends with a learned potential, and not DFT, 3 runs (119 atoms): 24 to 143 s each on one shared H100.", "turning groups about their bonds, with no energies: 2 s on 4 vCPUs (AMD EPYC).", "checks of the proposed structures with the learned potential PET-MAD and D3(BJ) (119 atoms): 171 s on 8 vCPUs (AMD EPYC).", "r²SCAN+rVV10 search for saddles and their ends in the DFT code, with the learned potential PET-MAD choosing the steps, 2 runs (119 atoms): 539 to 1,715 s each on 32 vCPUs (AMD EPYC, Intel Xeon).", "rev-vdW-DF2 single point of a molecule in the DFT code, with a search for lower electronic states (10 atoms): 21 s on 8 vCPUs (AMD EPYC).", "optB88-vdW single point of a molecule in the DFT code, with a search for lower electronic states (10 atoms): 19 s on 8 vCPUs (AMD EPYC).", "HSE06-D3(BJ) single point of a molecule in the DFT code, with a search for lower electronic states (10 atoms): 21 s on 8 vCPUs (AMD EPYC).", "ωB97M-V single point of a molecule in the DFT code, with a search for lower electronic states (10 atoms): 59 s on 8 vCPUs (AMD EPYC).", "rev-vdW-DF2 single point, with a search for lower electronic states, 2 runs (109 to 119 atoms): 36 to 115 s each on 16 vCPUs (AMD EPYC, Intel Xeon).", "optB88-vdW single point, with a search for lower electronic states, 2 runs (109 to 119 atoms): 33 to 182 s each on 16 vCPUs (AMD EPYC, Intel Xeon).", "HSE06-D3(BJ) single point, with a search for lower electronic states (109 atoms): 15 s on one H200.", "ωB97M-V single point, with a search for lower electronic states (109 atoms): 31 s on one H200.", "rev-vdW-DF2 single points on 3 structures in the DFT code, with a search for lower electronic states, 2 runs (119 atoms): 167 to 256 s each on 16 vCPUs (Intel Xeon).", "optB88-vdW single points on 3 structures in the DFT code, with a search for lower electronic states, 2 runs (119 atoms): 340 to 352 s each on 16 vCPUs (Intel Xeon).", "HSE06-D3(BJ) single points on 3 structures in the DFT code, with a search for lower electronic states, 2 runs (119 atoms): 824 to 1,657 s each on 16 vCPUs (AMD EPYC, Intel Xeon).", "ωB97M-V single points on 3 structures in the DFT code, with a search for lower electronic states, 2 runs (119 atoms): 1,426 to 5,353 s each on 16 vCPUs (AMD EPYC, Intel Xeon).", "r²SCAN+rVV10 force constants by finite differences in the DFT code, 5 runs (109 to 119 atoms): 58 to 2,363 s each on 16 vCPUs (AMD EPYC, Intel Xeon).", "r²SCAN+rVV10 force constants by finite differences in the DFT code (10 atoms): 197 s on 8 vCPUs (AMD EPYC).", "HSE06-D3(BJ) single point, with a search for lower electronic states (119 atoms): 262 s on 16 vCPUs (Intel Xeon).", "ωB97M-V single point, with a search for lower electronic states (119 atoms): 808 s on 16 vCPUs (AMD EPYC)."]}